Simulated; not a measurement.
{"formula": "SrCaGeS4", "space_group": "P2_1/m", "property": "spin–orbit splittings at the band edges", "method": {"name": "r²SCAN with spin–orbit coupling", "program": "dft", "known_error": "In our tests on 11 semiconductors with no atom heavier than tellurium, r²SCAN's split-off energies were typically 5% under the measured ones (in Carrier and Wei, arXiv:cond-mat/0403409), while its gaps are usually too narrow, and its spin splittings have had only one test against measurement (Sakano et al., arXiv:1205.3005)."}, "notes": ["The bands, and so the gap, were made self-consistent with spin–orbit coupling, with no atom moved.", "The crystal has an inversion, which with time reversal keeps every level twofold, so no band's spins are split.", "Coordinates of k are in the reciprocal axes of the conventional cell.", "The remaining notes are on the crystal's structure and ground state.", "The gap in r²SCAN is typically 20 to 30% too narrow, by our tests."], "values": {"r²SCAN_gap_without_the_coupling_eV": 2.76, "r²SCAN_gap_with_the_coupling_eV": 2.76, "valence_top_at": "Γ", "conduction_bottom_at": "zone-boundary point k = (0.5, 0, 0)", "valence_spin_splitting_meV": 0, "valence_spin_splitting_coefficient_α_eV_Å": 0, "conduction_spin_splitting_meV": 0, "conduction_spin_splitting_coefficient_α_eV_Å": 0}, "structure": {"cell": {"a": 6.623, "b": 6.696, "c": 8.032, "beta": 107.45}, "sites": [["Sr", "2e", 0.2447, 0.25, 0.4373], ["Ca", "2e", 0.2737, 0.25, 0.9451], ["Ge", "2e", 0.7328, 0.25, 0.8132], ["S", "2e", 0.9242, 0.25, 0.6311], ["S", "2e", 0.9263, 0.25, 0.0863], ["S", "4f", 0.4924, 0.0026, 0.2426]], "relaxed_in": "r²SCAN", "starting_structure": "a calculated one from the Alexandria database"}, "ground_state": {"method": "r²SCAN", "program": "dft", "energy_above_hull_meV_per_atom": 26, "magnetic_order": "none"}, "notes_on_the_results": {"notes": ["Without the coupling, the conduction edge at the zone-boundary point k = (0.5, 0, 0) has three levels within 293 meV. With it, the second pair of levels there lies 151 meV higher than the first, and the third 292 meV higher. The closest fit to one threefold level has a split-off energy of under 1 meV. That doesn't count as a value, since unrelated levels can fit so small an energy by chance.", "Without the coupling, the valence edge isn't a threefold level that lies clear of the other bands, so it gets no split-off energy."]}, "run_times": {"this_property": ["r²SCAN+SOC single point with band energies (14 atoms, 30 k-points, with a search for the band edges over many further k-points): 20 s on 16 vCPUs (AMD EPYC)."]}}